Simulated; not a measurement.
{"formula": "Y4CoSb", "space_group": "P2_1/m", "property": "orbital make-up of the electronic states", "method": {"name": "r²SCAN, with Löwdin's projections of the states", "program": "our DFT code", "known_error": "In our tests on 61 crystals, our DFT code and VASP agreed within 0.05 eV on a centre and 1 point on a share nine times in ten, but another choice of orbitals often changes a share by 10 to 60% of itself, and typically moves a centre by 0.1 eV, or by 0.3 for an early metal's d and 0.7 for a metal's p."}, "notes": ["Our DFT code projects the states on free atoms' orbitals, made orthogonal by Löwdin's method, and our own script averages over energy, so counts and shares are approximate.", "A shell's centre is the mean energy of the middle 80% of its filled states, over all its element's atoms, and its marks are the means around their 10% and 90% points. Its count includes its share of the bonds, so a formally empty shell has one too.", "Energies are from the Fermi level, and states are counted down to −12 eV, or −17 for Y 4d, Sb 5s and Sb 5p. A shell may have gaps between its marks, so its centre is a mean and needn't be a level. Weight in a distant band can pull a mark far out, and the centre too.", "Densities of states are of both spins, and are converged to about 5%, except beside narrow peaks and in dips. Those at the Fermi level are averaged over about 0.1 eV, so beside a steep edge they take in its tail.", "The rest of the states lies in shells that aren't named, such as most elements' outer s, or in no orbital, as between the atoms. Most metals' empty p shells aren't projected on, so their neighbours' counts and shares take in part of that weight.", "The d shell of Y is wide enough to take in part of the neighbours' states, so its weight in the filled states and at the Fermi level can be too high.", "These states are calculated without spin–orbit coupling, which would split Sb 5p.", "The remaining notes are on the crystal's structure and ground state.", "r²SCAN puts the magnetic metals Cr, Fe and Co too low in energy beside many of their compounds, so one that has been made can seem unstable, most of all where that element is among its competing phases.", "r²SCAN can give a metal moments that are too large, or that the real one lacks, and can choose the wrong order."], "values": {"filled_shells": {"Y 4d": {"electrons_per_atom": 2.1, "centre_eV": -1.48, "lower_mark_eV": -3.7, "upper_mark_eV": -0.2}, "Co 3d": {"electrons_per_atom": 7.9, "centre_eV": -1.68, "lower_mark_eV": -2.4, "upper_mark_eV": -0.8}, "Sb 5s": {"electrons_per_atom": 1.5, "centre_eV": -9.66, "lower_mark_eV": -10.1, "upper_mark_eV": -7.9}, "Sb 5p": {"electrons_per_atom": 3.9, "centre_eV": -2.88, "lower_mark_eV": -4.1, "upper_mark_eV": -1.3}}, "states_at_the_fermi_level_per_eV_per_atom": 0.43, "mean_states_per_eV_per_atom_in_ranges_from_the_fermi_level": {"−1.5 to 0 eV": 1.09, "−0.3 to 0 eV": 0.88, "0 to 0.3 eV": 0.57, "0 to 1.5 eV": 0.86}, "shares_at_the_fermi_level_percent": {"Y 4d": 72, "Co 3d": 8, "Sb 5p": 3, "the rest": 16}, "states_at_the_fermi_level_per_eV_per_atom_of_its_element": {"Y 4d": 0.46, "Co 3d": 0.21, "Sb 5s": 0.01, "Sb 5p": 0.088}}, "structure": {"cell": {"a": 6.062, "b": 6.534, "c": 8.673, "beta": 110.42}, "sites": [["Y", "2e", 0.0557, 0.25, 0.4009], ["Y", "2e", 0.098, 0.25, 0.8874], ["Y", "4f", 0.4984, 0.5012, 0.2988], ["Co", "2e", 0.768, 0.25, 0.5734], ["Sb", "2e", 0.6978, 0.25, 0.0427]], "relaxed_in": "r²SCAN", "starting_structure": "a calculated one from the Alexandria database"}, "ground_state": {"method": "r²SCAN", "program": "our DFT code", "energy_above_hull_meV_per_atom": 78, "magnetic_order": "antiferromagnetic"}, "notes_on_the_results": {"notes": ["Within 1.5 eV of the Fermi level the density of states, per eV and atom and averaged over about 0.1 eV, is highest (1.59) at −1.40 eV. It stays above half of that from −1.58 to −0.73 eV, which reaches beyond those 1.5 eV. Within 1.5 eV of the Fermi level it is lowest (0.43) at the Fermi level."]}, "run_times": {"this_property": ["Our DFT code, r²SCAN single point with density of states, 3 runs (24 atoms, 480-point k-mesh for the density of states, spin-polarised): from 3.4 min (90 k-points) to 14 min (280 k-points) on 16 vCPUs, summing to 27 min.", "Our DFT code, r²SCAN single point with density of states (24 atoms, 280 k-points, 480-point k-mesh for the density of states, spin-polarised): 17 min on 32 vCPUs (AMD EPYC).", "Together these used 16 vCPU-hours."]}}